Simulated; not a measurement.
{"formula": "ZrAg", "space_group": "P4/nmm", "property": "relaxed structure and ground state", "method": {"name": "r²SCAN+rVV10", "program": "dft", "in_general": "The crystal is relaxed with density functional theory in a plane-wave PAW code, using r²SCAN+rVV10, with spin. That is r²SCAN, a meta-GGA functional, with the nonlocal rVV10 term for dispersion forces. DFT starts from a learned potential's guess (PET-MAD or PET-OMat) where that lies near the starting structure, and from the starting structure too where the guess goes far. A few collinear magnetic orders are tried wherever a moment survives, and the relaxation keeps the starting symmetry unless such an order lowers it. All this is at 0 K, for perfectly ordered crystals, without zero-point energy, spin–orbit coupling or a Hubbard U."}, "values": {"volume_Å3_per_atom": 19.75, "density_g_per_cm3": 8.37, "formation_energy_eV_per_atom": -0.125, "cohesive_energy_eV_per_atom": 4.7, "band_gap_eV": 0.0, "magnetic_order": "none"}, "structure": {"origin_choice": 2, "cell": {"a": 3.466, "c": 6.578}, "sites": [["Zr", "2c", 0.25, 0.25, 0.1447], ["Ag", "2c", 0.25, 0.25, 0.6124]], "relaxed_in": "r²SCAN+rVV10", "starting_structure": "a measured one from the Crystallography Open Database", "before_relaxation": {"space_group": "P4/nmm", "origin_choice": 2, "cell": {"a": 3.468, "c": 6.603}, "sites": [["Zr", "2c", 0.25, 0.25, 0.145], ["Ag", "2c", 0.25, 0.25, 0.605]]}}, "measured": ["Measured at an unlisted temperature: a = 3.468 Å and c = 6.603 Å (Acta Chemica Scandinavica, 1952; COD 1509569). The relaxed volume is 0.5% smaller. In the measured cell, the relaxed fractional coordinates put every atom within 0.05 Å of its measured place."], "notes_on_the_results": {"notes": ["Relaxed ZrAg: space group P4/nmm, 4 atoms in the primitive cell, 19.75 Å³ per atom, 8.37 g/cm³", "Neighbours: Zr has 6 Ag (4 at 2.93, 1 at 3.08 and 1 at 3.50 Å) and 8 Zr (4 at 3.10 and 4 at 3.47 Å). Ag has 4 Ag at 2.86 Å and 6 Zr (4 at 2.93, 1 at 3.08 and 1 at 3.50 Å) [4 more Ag at 3.47 Å].", "Formation energy: −0.125 eV per atom, from ω-Zr (space group P6/mmm, lower in r²SCAN+rVV10 than its usual form) and fcc Ag (space group Fm-3m).", "Magnetism: no moments. No lower state came from starting with parallel spins.", "Band gap (r²SCAN+rVV10): none, so it is a metal. The density of states at the Fermi level, averaged over about 0.1 eV, is 0.54 per eV per atom."]}, "run_times": {"this_calculation": ["r²SCAN+rVV10 single point, 4 runs (4 atoms): from 5 s (128 k-points, spin-polarised) to 13 s (384 k-points, spin-polarised, light settings) on 4 vCPUs (AMD EPYC), summing to 30 s.", "r²SCAN+rVV10 relaxation (4 atoms, 486 k-points, 5 steps): 8 s on 4 vCPUs (AMD EPYC).", "r²SCAN+rVV10 relaxation (4 atoms, 2,700 k-points, 5 steps): 15 s on 16 vCPUs (AMD EPYC).", "r²SCAN+rVV10 single point with band energies (4 atoms, 512 k-points, bands at 256 k-points): 22 s on 4 vCPUs (AMD EPYC).", "Together these used 8.0 vCPU-minutes."]}}